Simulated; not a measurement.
{"formula": "Tl2B2Se7", "space_group": "C2/c", "property": "electric field gradients and quadrupole couplings", "method": {"name": "r²SCAN+rVV10", "program": "dft", "known_error": "In our tests on 74 crystals, 83 quadrupole couplings of various elements lay typically 10% from the measured ones, and within 25% four times in five, though small ones can be far off."}, "notes": ["The gradients are for atoms at rest. Vzz is the tensor's principal value of largest size. A coupling is the size of eQVzz/h, for the isotope's tabulated quadrupole moment Q (Stone, IAEA, INDC(NDS)-0833, 2021). A site's number counts its element's sites in the structure's order.", "Spin–orbit coupling is left out, which can move the gradients at and beside Tl. In our tests it moved some heavy elements' by next to nothing, and Bi's in Bi₂Se₃ by over half.", "We haven't compared a gradient at Tl with measurement, so the known error doesn't cover it.", "The remaining notes are on the crystal's structure and ground state.", "The gap in r²SCAN+rVV10 is typically 20 to 30% too narrow, by our tests."], "caution": "Some of these results are doubtful; see the notes after them.", "structure": {"cell": {"a": 15.244, "b": 7.081, "c": 11.913, "beta": 119.24}, "sites": [["Tl", "8f", 0.1064, 0.2257, 0.0276], ["B", "8f", 0.1163, 0.2778, 0.3497], ["Se", "4e", 0, 0.4657, 0.25], ["Se", "8f", 0.0839, 0.0143, 0.2685], ["Se", "8f", 0.1283, 0.301, 0.5275], ["Se", "8f", 0.2316, 0.3891, 0.3301]], "relaxed_in": "r²SCAN+rVV10", "starting_structure": "a measured one from the Crystallography Open Database"}, "values": {"sites": {"Tl": {"Vzz_1e21_V_per_m2": 4.37, "asymmetry": 0.35}, "B": {"Vzz_1e21_V_per_m2": 0.168, "asymmetry": 0.71, "Vzz_axis": "towards a neighbouring Se", "isotope": "11B", "quadrupole_coupling_size_MHz": 0.165, "highest_NQR_line_MHz": 0.089}, "Se1": {"Vzz_1e21_V_per_m2": 24.9, "asymmetry": 0.91}, "Se2": {"Vzz_1e21_V_per_m2": 48.4, "asymmetry": 0.8}, "Se3": {"Vzz_1e21_V_per_m2": 49.8, "asymmetry": 0.79}, "Se4": {"Vzz_1e21_V_per_m2": 44.5, "asymmetry": 0.93}}}, "ground_state": {"method": "r²SCAN+rVV10", "program": "dft", "energy_above_hull_meV_per_atom": 0, "magnetic_order": "none"}, "notes_on_the_results": {"notes": ["By Löwdin's projections, B's p orbital along the axis of Vzz holds 0.78 electrons, and the two across it 0.80 each on average. These counts move charge from anions to cations, so they compare only between sites with like neighbours, and to about 0.03 electron. In our tests an imbalance of under 0.2 electron followed the gradient poorly.", "Where the asymmetry is near 1, Vzz's sign and axis say little."]}, "run_times": {"this_property": ["r²SCAN+rVV10 single point with electric field gradients (22 atoms, 72 k-points): 20 s on 16 vCPUs (AMD EPYC).", "r²SCAN+rVV10 single point (22 atoms, 72 k-points): 29 s on 16 vCPUs (AMD EPYC).", "Together these used 13 vCPU-minutes."]}}